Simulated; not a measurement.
{"formula": "LiHo3Ge2O8F2", "space_group": "C2/c", "property": "point defect", "of": {"defect": "F on O's site", "site": ["O", "8f", 0.2285, 0.4055, 0.6712]}, "method": {"name": "HSE06 supercell at one k-point, with the atoms held where r²SCAN left them after a search in PBEsol, and corrected for its size", "program": "VASP 6.6.1, with our DFT code for the band gap and the permittivities, and pydefect 0.10.1 for the correction"}, "notes": ["Only the nearest neighbours are listed, so longer bonds may be left out.", "The remaining notes are on the crystal's structure and ground state.", "Ho is calculated as trivalent, with its 4f electrons held in the core, so their moment and levels are left out. Its PAW file is pslibrary's, regenerated with an added f projector that was set by agreement with VASP.", "The gap in r²SCAN is usually too narrow, but the 4f levels that are left out, above all Pr's and Tb's, can really lie inside a wide gap, and make the real one narrower still."], "caution": "Some of these results are doubtful; see the notes after them.", "structure": {"cell": {"a": 17.533, "b": 5.04, "c": 11.574, "beta": 130.71}, "sites": [["Li", "4c", 0.25, 0.25, 0], ["Ho", "4e", 0, 0.7104, 0.25], ["Ho", "8f", 0.1212, 0.2939, 0.1496], ["Ge", "8f", 0.1455, 0.2645, 0.4901], ["O", "8f", 0.0329, 0.4229, 0.4283], ["O", "8f", 0.1321, 0.0796, 0.9756], ["O", "8f", 0.1556, 0.4313, 0.3665], ["O", "8f", 0.2285, 0.4055, 0.6712], ["F", "8f", 0.0701, 0.0929, 0.6676]], "relaxed_in": "r²SCAN", "starting_structure": "a measured one from the Crystallography Open Database"}, "values": {"host_band_gap_eV": 6.18, "stable_charges": [1, -1], "transition_levels": [{"charges": "+1/-1", "above_valence_band_eV": 4.39, "below_conduction_band_eV": 1.78}]}, "ground_state": {"method": "r²SCAN", "program": "our DFT code", "energy_above_hull_meV_per_atom": 7, "magnetic_order_without_4f_moments": "none"}, "notes_on_the_results": {"notes": ["Charges from +1 to −1 were calculated, in a supercell of 96 atoms whose images lie 11.6 Å apart. There, at one mean-value k-point, away from Γ, VASP relaxed twelve defect structures with PBEsol, and then, with r²SCAN, the best at each charge that the defect held. A relaxation stops, often at its first step in the second functional, once it is predicted to gain under 4 meV more in the first or 8 meV in the second, and that gain is counted. One that runs out of steps may have up to 50 meV left. The size correction (after Kumagai and Oba) uses a static permittivity of 11.4 to 16.5 by axis. Of three sites it is on the one that is lowest at a charge of +1, by 0.16 and 0.24 eV in PBEsol. Its other charges were started only there, and on another site its levels may differ. Of the four sites that O has, only three were calculated.", "VASP then ran HSE06 on three of the defect's structures and on the perfect cell, with the atoms held. Those are the states that were stable in r²SCAN or might become so, and the hybrid hasn't tested any other charge. The valence-band top is the perfect cell's highest level, moved by r²SCAN's step from its k-point to the true top, and the gap of 6.2 eV is HSE06's by our DFT code. The 4f electrons of Ho are held in the core, so any band edge, level or trapping that they would bring is left out.", "As the Fermi level rises through the gap, the defect's charge goes from +1 to −1. (+1/−1) lies 4.39 eV above the valence-band top and 1.78 eV below the conduction-band bottom. It takes more than one electron at once (negative U), and there the charge 0 lies 0.31 eV higher.", "Counting from the valence-band top, the study from r²SCAN's energies, in the same gap, has (+1/−1) at 4.33 eV.", "At a charge of +1, it has 1 Ge at 1.86 Å and 2 Ho at 2.39 to 2.42 Å, where O had 1 Ge at 1.74 Å and 2 Ho at 2.26 to 2.30 Å. At a charge of −1, it has 2 Ho at 2.16 to 2.24 Å, 3 O at 2.48 to 2.59 Å and 1 Ge at 2.53 Å, where O had 1 Ge at 1.74 Å and 2 Ho at 2.26 to 2.30 Å, and lies 0.9 Å off the site.", "HSE06 often makes so wide a gap too narrow, by a few tenths of an eV or, in the widest, by over 2 eV, so levels may lie further from one edge or both than is given, and one just inside the true gap may be missed."], "on_the_method": {"known_error": "This sort of defect wasn't checked systematically, but donors' levels deeper than 0.1 eV were 0.3 eV from measured ones on average, and anion vacancies' 0.5 eV."}}, "run_times": {"this_property": ["Our DFT code, r²SCAN single point (32 atoms, 24 k-points): 35 s on 4 vCPUs (Intel Xeon).", "Our DFT code, HSE06 single point (32 atoms, 24 k-points): 2.0 min on 16 vCPUs (AMD EPYC).", "Our DFT code, r²SCAN single point with band energies (32 atoms, 72 k-points, bands at 4 k-points): 17 s on 16 vCPUs (Intel Xeon).", "Our DFT code, r²SCAN DFPT Γ-point phonons, permittivity and Born charges with their ground state (32 atoms, 24 k-points, 24-point k-mesh for the field's response in a reduced basis): 26 min on 16 vCPUs (Intel Xeon).", "pydefect, finite-size charge corrections, 13 runs: 2 to 3 s each on 4 vCPUs (AMD EPYC), summing to 31 s.", "Its runs, timed or not, include those on the perfect crystal, and the semilocal search for the defect's structures."]}}